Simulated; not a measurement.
{"formula": "HfTi2Nb", "space_group": "P4/mmm", "property": "plasma frequency and Fermi velocity", "method": {"name": "r²SCAN", "program": "The DFT code and BoltzTraP2 26.3.1", "known_error": "In our tests on 28 metals, its plasma frequencies missed the measured ones by 13% in the median and were mostly too high, most of all in the magnets Fe and FeSn, at 1.7 and 2.6 times the measured."}, "notes": ["BoltzTraP2 interpolated the bands from 144 irreducible k-points. The sums over the Fermi surface are at 300 K, without spin–orbit coupling. The plasma frequency is Drude's, unscreened. All electrons are taken to have one mean free path λ, which isn't calculated. Correlations that make electrons heavier are left out.", "These are the figures of the magnetic order that is given, and can change much with that order.", "The remaining notes are on the crystal's structure and ground state.", "r²SCAN can give a metal moments that are too large, or that the real one lacks, and can choose the wrong order."], "values": {"plasma_frequency_eV": 3.6, "rms_fermi_velocity_1e5_m_per_s": 3.19, "resistivity_times_mean_free_path_1e-16_ohm_m2": 13.1, "lowest_plasma_frequency_eV": 3.26, "highest_plasma_frequency_eV": 3.75, "resistivity_times_mean_free_path_along_best_axis_1e-16_ohm_m2": 11.7, "resistivity_times_mean_free_path_along_worst_axis_1e-16_ohm_m2": 17.0}, "structure": {"cell": {"a": 3.367, "c": 6.71}, "sites": [["Hf", "1a", 0, 0, 0], ["Ti", "2h", 0.5, 0.5, 0.2758], ["Nb", "1b", 0, 0, 0.5]], "relaxed_in": "r²SCAN", "starting_structure": "a calculated one from the Alexandria database"}, "ground_state": {"method": "r²SCAN", "program": "dft", "energy_above_hull_meV_per_atom": 49, "magnetic_order": "antiferromagnetic"}, "notes_on_the_results": {"notes": ["The plasma frequency is 3.75 eV in the ab plane and 3.26 along c, with a root mean square of 3.60. On their own k-mesh, these sums have 0.93 states per eV and atom at the Fermi level.", "The resistivity times λ is 11.7 × 10⁻¹⁶ Ω m² in the ab plane and 17.0 along c, with a harmonic mean of 13.1."]}, "run_times": {"this_property": ["r²SCAN single point with band energies, 3 runs (8 atoms, 576 k-points, spin-polarised): from 15 s (bands at 60 k-points) to 32 s (bands at 320 k-points) on 16 vCPUs (AMD EPYC), summing to 69 s.", "BoltzTraP2, band interpolation and Boltzmann transport, 2 runs (8 atoms, 20 bands): 5 s (144 irreducible k-points) and 6 s (60 irreducible k-points) on 4 vCPUs (AMD EPYC).", "Together these used 19 vCPU-minutes."]}}